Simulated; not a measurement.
{"formula": "Ca3V2O8", "space_group": "C2/m", "property": "thermal expansion", "method": {"name": "harmonic phonons by finite displacements in r²SCAN", "program": "Our DFT code for the forces and phonopy 4.13 for the interpolation, with our own scripts for the force constants and sums", "known_error": "In our tests of r²SCAN, 11 of 136 crystals with a measured structure had an imaginary mode, and in 7 crystals whose lowest mode was at 20i to 73i cm⁻¹, VASP's lay within 9 cm⁻¹ of it."}, "notes": ["Wavevectors q are in the reciprocal axes of the conventional cell.", "The remaining notes are on the crystal's structure and ground state.", "In our tests on thirteen oxides of pentavalent V, the gap in r²SCAN was from 13% narrower than the measured one to 30% wider, and more often wider."], "caution": "Some of these results are doubtful; see the notes after them.", "values": {"mean_linear_expansion_at_300_K_1e-6_per_K": null}, "structure": {"cell": {"a": 9.823, "b": 5.497, "c": 6.838, "beta": 114.38}, "sites": [["Ca", "2a", 0, 0, 0], ["Ca", "4i", 0.1762, 0, 0.585], ["V", "4i", 0.3943, 0, 0.2078], ["O", "4i", 0.2577, 0, 0.3055], ["O", "4i", 0.3177, 0, 0.9386], ["O", "8j", -0.0014, 0.2407, 0.2947]], "relaxed_in": "r²SCAN", "starting_structure": "a calculated one from the Materials Project"}, "ground_state": {"method": "r²SCAN", "program": "our DFT code", "energy_above_hull_meV_per_atom": 0, "magnetic_order": "none"}, "notes_on_the_results": {"notes": ["No expansion was calculated, since the quasi-harmonic approximation needs every phonon to be real.", "There are imaginary modes at 6 of the 6 wavevectors that were calculated. The lowest calculated mode is 80i cm⁻¹ at q = (0, 0, 1/2). It has 80% of its kinetic energy on O and 15% on Ca, and moves the atoms mostly along b. O moves furthest. So the crystal would distort at 0 K, unless zero-point motion prevents it. Heat can make such a structure stable, which harmonic phonons can't show."]}, "run_times": {"this_property": ["Our DFT code, r²SCAN single point, 27 runs (13 atoms, 96 k-points): 13 to 30 s each on 4 vCPUs (AMD EPYC), summing to 8.7 min.", "Our DFT code, r²SCAN single point, 81 runs (26 atoms, 48 k-points): 11 to 26 s each on 16 vCPUs, summing to 19 min.", "Our DFT code, r²SCAN DFPT permittivity and Born charges with their ground state (13 atoms, 60 k-points, further k-points of its own for the field's response): 10 s on 16 vCPUs (AMD EPYC).", "phonopy, phonon spectrum and thermal properties from given force constants (13 atoms): 7 s on 4 vCPUs (AMD EPYC).", "phonopy, phonon density of states from given force constants (13 atoms): 4 s on 4 vCPUs (AMD EPYC).", "Together these used 5.8 vCPU-hours."]}}